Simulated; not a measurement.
{"formula": "LiLa2Rh4As3", "space_group": "P-4m2", "property": "electric field gradients and quadrupole couplings", "method": {"name": "r²SCAN", "program": "dft", "known_error": "In our tests on 74 crystals, 83 quadrupole couplings of various elements lay typically 10% from the measured ones, and within 25% four times in five, though small ones can be far off."}, "notes": ["The gradients are for atoms at rest. Vzz is the tensor's principal value of largest size. A coupling is the size of eQVzz/h, for the isotope's tabulated quadrupole moment Q (Stone, IAEA, INDC(NDS)-0833, 2021). A site's number counts its element's sites in the structure's order."], "caution": "Some of these results are doubtful; see the notes after them.", "values": {"sites": {"Li": {"Vzz_1e21_V_per_m2": 0.08, "asymmetry": 0.0, "isotope": "7Li", "quadrupole_coupling_size_MHz": 0.074, "highest_NQR_line_MHz": 0.037}, "La": {"Vzz_1e21_V_per_m2": -5.56, "asymmetry": 0.12, "isotope": "139La", "quadrupole_coupling_size_MHz": 27.7, "highest_NQR_line_MHz": 5.93}, "Rh1": {"Vzz_1e21_V_per_m2": -4.1, "asymmetry": 0.0}, "Rh2": {"Vzz_1e21_V_per_m2": -2.05, "asymmetry": 0.0}, "Rh3": {"Vzz_1e21_V_per_m2": 16.9, "asymmetry": 0.38}, "As1": {"Vzz_1e21_V_per_m2": 3.18, "asymmetry": 0.0, "Vzz_axis": "along c", "isotope": "75As", "quadrupole_coupling_size_MHz": 23.9, "highest_NQR_line_MHz": 12.0}, "As2": {"Vzz_1e21_V_per_m2": -4.17, "asymmetry": 0.54, "Vzz_axis": "along c (towards a neighbouring Rh)", "isotope": "75As", "quadrupole_coupling_size_MHz": 31.3, "highest_NQR_line_MHz": 16.4}}}, "structure": {"cell": {"a": 4.162, "c": 10.434}, "sites": [["Li", "1a", 0, 0, 0], ["La", "2g", 0, 0.5, 0.2426], ["Rh", "1c", 0.5, 0.5, 0.5], ["Rh", "1d", 0, 0, 0.5], ["Rh", "2g", 0, 0.5, 0.866], ["As", "1b", 0.5, 0.5, 0], ["As", "2g", 0, 0.5, 0.6342]], "relaxed_in": "r²SCAN", "starting_structure": "a calculated one from the Alexandria database"}, "ground_state": {"method": "r²SCAN", "program": "dft", "energy_above_hull_meV_per_atom": 0, "magnetic_order": "none"}, "notes_on_the_results": {"notes": ["By Löwdin's projections, As1's p orbital along the axis of Vzz holds 1.20 electrons, and the two across it 1.32 each on average; As2's p orbital along the axis of Vzz holds 1.20 electrons, and the two across it 1.18 each on average. These counts move charge from anions to cations, so they compare only between sites with like neighbours, and to about 0.03 electron. In our tests an imbalance of under 0.2 electron followed the gradient poorly.", "At Li, La, Rh1, Rh2 and Rh3, a coarser mesh of k-points may change the gradient by up to a quarter, or by 0.04 × 10²¹ V/m² where it is small."]}, "run_times": {"this_property": ["r²SCAN single point with electric field gradients (10 atoms, 2,250 k-points): 38 s on 16 vCPUs (Intel Xeon).", "r²SCAN single point with electric field gradients (10 atoms, 1,014 k-points): 42 s on 4 vCPUs (Intel Xeon).", "r²SCAN single point (10 atoms, 486 k-points): 57 s on 4 vCPUs (Intel Xeon).", "Together these used 17 vCPU-minutes."]}}